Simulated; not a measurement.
{"material": "amorphous As₂₀S₄₀Se₄₀", "nominal_atomic_percent": {"As": 20.0, "S": 40.0, "Se": 40.0}, "how_its_cells_were_made": "A learned potential (a NEP) cooled 6 melts of about 100 atoms (starting temperature 1200 K) at 0.7 K/ps, under 0.3 GPa, and another, PET-MAD, annealed them. VASP, in r²SCAN+rVV10 without spin, then relaxed each glass's atoms and volume at 0 K. The melts were cooled under a load, which was chosen to bring six trial glasses near their measured densities. So fast a quench leaves more disorder than a real glass has, and the composition may really crystallise or unmix.", "cell": "Number 5 of 6. One cell's values scatter about the glass's.", "atoms_in_the_cell": {"As": 20, "S": 40, "Se": 40}, "structure": {"method": "A learned potential's quench, last relaxed in r²SCAN+rVV10 by our DFT code.", "cubic_cell_side_angstrom": 14.287, "positions_angstrom": {"As": [[11.97, 12.61, 7.74], [10.91, 13.56, 13.75], [11.87, 2.35, 4.56], [13.03, 9.56, 2.25], [6.3, 11.66, 11.12], [2.26, 8.93, 6.57], [13.44, 11.13, 13.27], [11.03, 8.77, 8.39], [0.24, 0.76, 7.78], [8.82, 13.78, 10.62], [10.56, 5.63, 3.98], [3.37, 4.04, 3.32], [0.45, 1.84, 2.3], [4.86, 3.24, 0.28], [1.44, 5.94, 6.89], [0.78, 11.66, 7.4], [6.0, 13.53, 6.07], [10.85, 8.56, 13.64], [7.89, 12.68, 2.83], [8.28, 9.23, 6.47]], "S": [[13.9, 5.56, 5.52], [6.25, 7.9, 0.81], [5.75, 9.46, 11.42], [11.42, 10.44, 12.5], [3.28, 10.34, 1.94], [4.72, 13.18, 13.42], [10.1, 4.5, 5.94], [14.17, 5.47, 10.58], [6.92, 2.6, 9.85], [1.71, 13.7, 0.64], [12.09, 4.88, 13.42], [12.28, 13.79, 11.97], [10.91, 1.43, 0.16], [4.75, 7.39, 2.02], [1.34, 13.64, 6.39], [5.63, 3.96, 10.47], [8.58, 5.48, 2.88], [6.98, 3.27, 13.78], [10.3, 8.21, 6.29], [1.03, 1.28, 0.15], [2.56, 10.27, 11.58], [9.23, 1.3, 1.34], [6.39, 1.12, 4.88], [2.28, 4.73, 1.45], [4.99, 0.57, 12.28], [9.98, 3.0, 11.5], [11.05, 14.15, 10.31], [14.02, 7.6, 2.8], [7.14, 7.61, 7.57], [8.63, 8.93, 13.25], [3.49, 10.54, 5.54], [3.41, 0.46, 9.25], [2.99, 8.37, 1.45], [3.38, 12.69, 9.21], [4.17, 9.61, 12.71], [5.41, 3.85, 2.38], [13.11, 7.83, 8.24], [14.11, 9.38, 0.27], [13.77, 12.37, 9.14], [12.37, 0.49, 7.15]], "Se": [[4.32, 5.39, 13.46], [5.47, 12.08, 8.88], [0.21, 4.24, 2.09], [2.58, 1.7, 3.35], [8.19, 12.84, 6.94], [10.71, 9.02, 1.7], [0.34, 2.62, 6.23], [3.88, 13.89, 1.07], [6.83, 11.05, 1.39], [7.89, 7.97, 9.62], [3.05, 6.93, 5.41], [13.2, 6.44, 12.3], [2.18, 10.92, 3.78], [4.97, 5.07, 8.46], [9.96, 4.77, 12.88], [3.02, 1.03, 11.35], [7.32, 8.67, 4.34], [13.09, 11.17, 6.08], [4.76, 2.32, 5.8], [12.89, 5.68, 8.8], [13.56, 7.66, 5.02], [6.17, 4.07, 6.84], [8.99, 3.53, 9.62], [12.73, 12.63, 0.76], [2.27, 3.67, 7.18], [8.79, 0.37, 8.27], [7.5, 1.15, 14.28], [10.34, 13.53, 4.89], [11.47, 3.83, 2.64], [9.59, 2.43, 5.33], [10.05, 7.0, 9.68], [8.55, 11.42, 10.25], [8.18, 11.03, 13.74], [2.02, 8.58, 10.27], [7.22, 6.31, 4.38], [3.64, 8.62, 8.55], [6.2, 11.84, 4.36], [6.29, 6.47, 13.19], [9.92, 11.62, 3.58], [12.06, 0.21, 3.5]]}}, "density": {"method": "The volume that VASP's r²SCAN+rVV10 gave after the learned potential's quench.", "known_error": "It was about 4% under the measured density in 32 chalcogenide glasses and films.", "g_per_cm3": 3.38}, "thermal_conductivity": {"method": "Calculated by the harmonic theory of Allen and Feldman, in r²SCAN+rVV10 without spin, by our plane-wave PAW DFT code. That relaxed the cell's atoms again at its volume, to 0.003 eV/Å, and found its force constants by perturbation theory, at 300 eV and Γ. They were interpolated to 4×4×4 wavevectors, with the long-ranged forces of the Born charges. A mode's diffusivity sums its couplings to the others by the heat flux, and we gave that sum's delta function a Gaussian's standard deviation of 0.46 meV, which is four spacings of the lower half of the modes. The modes have Bose–Einstein statistics, and the structure is frozen at every temperature. Anharmonicity, the long free paths of sound waves, any electrons' heat and a film's interfaces are left out.", "known_error": "It usually reads low, and it failed its check on changes. For about 35 chalcogenide glasses and films at room temperature, it gave a median of about 0.75 of the measured value, and 0.6 to 1.15 for eight in ten. Most bulk selenides read about 0.7, as did Ge₂Sb₂Te₅, the best-measured film, while one laboratory's films and two Te-rich glasses mostly read high. It followed the changes among bulk Ge–Ga–Se glasses, but among like tellurides it did worse than assuming none. Other temperatures are unchecked, and many such glasses soften or crystallise below 600 K.", "cautions": ["Some of these results are doubtful; see the notes after them."], "at_300_k_w_per_m_k": 0.122, "along_x_y_and_z_at_300_k_w_per_m_k": [0.125, 0.127, 0.116], "by_temperature_w_per_m_k": {"100 K": 0.112, "150 K": 0.118, "200 K": 0.12, "250 K": 0.122, "300 K": 0.122, "400 K": 0.123, "500 K": 0.124, "600 K": 0.124}, "notes_on_the_results": {"cautions": ["In this cell, some interpolated modes away from Γ are imaginary, and are left out."]}}, "dielectric_response": {"method": "Perturbation theory in r²SCAN+rVV10 by our DFT code, on one shifted k-point, with the ions' part from the harmonic modes at Γ. One soft mode can dominate that part in a cell.", "known_error": "These weren't checked against measurements, and defect levels in a quenched cell's gap can inflate them. In 99 chalcogenide cells the electronic constant was a median 6% above that of a method in VASP, and the static one 9%.", "electronic_dielectric_constant": 6.2, "static_dielectric_constant": 7.75, "mean_born_charges_e": {"As": 1.62, "S": -0.54, "Se": -0.27}}, "run_times": ["r²SCAN+rVV10 relaxation, perturbation theory with a field and Allen–Feldman sums in our DFT code (100 atoms): 925 s on 16 vCPUs (AMD EPYC)."]}